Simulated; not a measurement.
{"formula": "Ge3N4", "space_group": "Fd-3m", "property": "point defect", "of": {"defect": "N vacancy"}, "method": {"name": "HSE06 supercell at one k-point, with the atoms held where r²SCAN left them after a search in PBEsol, and corrected for its size", "program": "VASP 6.6.1, with our DFT code for the band gap and the permittivities, and pydefect 0.10.1 for the correction", "known_error": "Seven anion vacancies' levels were 0.5 eV from measured ones on average."}, "notes": ["Charges from +3 to −1 were calculated, in a supercell of 84 atoms whose images lie 10.1 Å apart. There, at one mean-value k-point, away from Γ, VASP relaxed twelve defect structures with PBEsol, and then, with r²SCAN, the best at each charge that the defect held. A relaxation stops, often at its first step in the second functional, once it is predicted to gain under 4 meV more in the first or 8 meV in the second, and that gain is counted. One that runs out of steps may have up to 50 meV left. The size correction (after Kumagai and Oba) uses a static permittivity of 14.8.", "The remaining notes are on the crystal's structure and ground state.", "The gap in r²SCAN is typically 20 to 30% too narrow, by our tests."], "caution": "Some of these results are doubtful; see the notes after them.", "values": {"host_band_gap_eV": 3.44, "stable_charges": [3, 2, 1, 0, -1], "transition_levels": [{"charges": "+3/+2", "above_valence_band_eV": 0.8, "below_conduction_band_eV": 2.64}, {"charges": "+2/+1", "above_valence_band_eV": 0.9, "below_conduction_band_eV": 2.54}, {"charges": "+1/0", "above_valence_band_eV": 2.87, "below_conduction_band_eV": 0.57}, {"charges": "0/-1", "above_valence_band_eV": 3.0, "below_conduction_band_eV": 0.44}]}, "structure": {"origin_choice": 2, "cell": {"a": 8.215}, "sites": [["Ge", "8a", 0.125, 0.125, 0.125], ["Ge", "16d", 0.5, 0.5, 0.5], ["N", "32e", 0.2581, 0.2581, 0.2581]], "relaxed_in": "r²SCAN", "starting_structure": "a calculated one from the Materials Project"}, "ground_state": {"method": "r²SCAN", "program": "our DFT code", "energy_above_hull_meV_per_atom": 108, "magnetic_order": "none"}, "notes_on_the_results": {"notes": ["VASP then ran HSE06 on five of the defect's structures and on the perfect cell, with the atoms held. Those are the states that were stable in r²SCAN or might become so, and the hybrid hasn't tested any other charge. The valence-band top is the perfect cell's highest level, moved by r²SCAN's step from its k-point to the true top, and the gap of 3.4 eV is HSE06's by our DFT code.", "As the Fermi level rises through the gap, the defect's charge goes from +3 to +2, then +1, then 0, then −1. (+3/+2) lies 0.80 eV above the valence-band top and 2.64 eV below the conduction-band bottom. (+2/+1) lies 0.90 eV above the valence-band top and 2.54 eV below the conduction-band bottom. (+1/0) lies 2.87 eV above the valence-band top and 0.57 eV below the conduction-band bottom. (0/−1) lies 3.00 eV above the valence-band top and 0.44 eV below the conduction-band bottom.", "Counting from the valence-band top, the study from r²SCAN's energies, in the same gap, has (+3/+2) at 0.74 eV; (+2/+1) at 0.92 eV; (+1/0) at 2.76 eV; (0/−1) at 3.02 eV.", "At a charge of +3, its 4 nearest Ge (at first 1.89 to 1.99 Å away) move by 0.2 to 0.5 Å outwards. At a charge of +2, with one unpaired electron and 42% of the atoms' spin on one Ge, its 4 nearest Ge (at first 1.89 to 1.99 Å away) move about 0.15 Å outwards. At a charge of +1, its 4 nearest Ge (at first 1.89 to 1.99 Å away) move by up to 0.1 Å outwards and 0.1 Å inwards. At a charge of 0, with one unpaired electron and 36% of the atoms' spin on three Ge, its 4 nearest Ge (at first 1.89 to 1.99 Å away) move by under 0.05 Å on average. At a charge of −1, its 4 nearest Ge (at first 1.89 to 1.99 Å away) move about 0.05 Å inwards.", "The charges +2 and 0 are stable by 0.06 eV at most, which is within this method's error, so they may not all be stable. HSE06 often makes so wide a gap too narrow, by a few tenths of an eV or, in the widest, by over 2 eV, so levels may lie further from one edge or both than is given, and one just inside the true gap may be missed.", "The remaining notes are on the crystal's structure and ground state.", "The crystal lies 108 meV per atom above another structure of this formula, one from the Materials Project in space group P31c."]}, "run_times": {"this_property": ["Our DFT code, r²SCAN single point (14 atoms, 4×4×4 k-mesh): 5 s on 4 vCPUs (AMD EPYC).", "Our DFT code, HSE06 single point with band energies (14 atoms, 4×4×4 k-mesh, bands at 1 k-point): 16 s on 16 vCPUs (AMD EPYC).", "Our DFT code, r²SCAN single point with band energies (14 atoms, 5×5×5 k-mesh, bands at 4 k-points): 6 s on 4 vCPUs (AMD EPYC).", "Our DFT code, r²SCAN DFPT Γ-point phonons, permittivity and Born charges with their ground state (14 atoms, 5×5×5 k-mesh, further k-points of its own for the field's response): 42 s on 4 vCPUs (AMD EPYC 9R45).", "pydefect, finite-size charge corrections, 18 runs: 2 to 4 s each on 4 vCPUs, summing to 45 s.", "Its runs, timed or not, include those on the perfect crystal, and the semilocal search for the defect's structures."]}}